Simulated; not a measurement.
{"formula": "Na17Al5O16", "space_group": "Cm", "property": "refractive index and optical absorption", "method": {"name": "r²SCAN by independent particles, moved to HSE06's gap, without excitons, local fields, phonons or spin–orbit coupling", "program": "dft", "known_error": "In our tests on 54 crystals with direct gaps over 1.2 eV, it missed the refractive index measured below the gap by 3% on average, while Abbe numbers were about a quarter too high, and absorption near the edge was often only half the measured."}, "notes": ["The remaining notes are on the crystal's structure and ground state.", "The gap in r²SCAN is typically 20 to 30% too narrow, by our tests."], "values": {"refractive_index_at_long_wavelengths": 1.56, "electronic_permittivity": 2.43, "refractive_index_at_589_nm": 1.58, "refractive_index_at_589_nm_by_polarisation": {"at 14° from c": 1.57, "at 44° from a": 1.58, "along b": 1.59}, "birefringence_at_long_wavelengths": 0.016, "birefringence_at_589_nm": 0.018, "abbe_number": 34, "onset_of_direct_absorption_at_1_per_μm_eV": 4.49, "onset_above_band_gap_eV": 0.37, "onset_of_direct_absorption_at_10_per_μm_eV": 5.3, "direct_absorption_at_589_nm_per_μm": 0, "efficiency_of_an_ideal_solar_cell_0.5_μm_thick_by_direct_absorption_percent": 0.0}, "structure": {"cell": {"a": 5.938, "b": 32.829, "c": 5.947, "beta": 119.69}, "sites": [["Na", "2a", 0, 0, 0], ["Na", "4b", 0.0003, 0.0886, 0.2969], ["Na", "4b", 0.0041, 0.1762, 0.0231], ["Na", "4b", 0.035, 0.454, 0.4115], ["Na", "4b", 0.0352, 0.3622, 0.4347], ["Na", "4b", 0.0595, 0.2704, 0.4362], ["Na", "4b", 0.4478, 0.2245, 0.8621], ["Na", "4b", 0.4634, 0.0458, 0.8764], ["Na", "4b", 0.4625, 0.1369, 0.903], ["Al", "2a", 0.9991, 0, 0.4843], ["Al", "4b", 0.4985, 0.4098, 0.8148], ["Al", "4b", 0.4982, 0.3197, 0.4958], ["O", "2a", 0.2853, 0, 0.47], ["O", "2a", 0.7143, 0, 0.1852], ["O", "4b", 0.0059, 0.2165, 0.7182], ["O", "4b", 0.2108, 0.3143, 0.1977], ["O", "4b", 0.2139, 0.4069, 0.8313], ["O", "4b", 0.2803, 0.1855, 0.4718], ["O", "4b", 0.2831, 0.093, 0.1139], ["O", "4b", 0.4987, 0.4566, 0.6628], ["O", "4b", 0.4994, 0.3702, 0.6134]], "relaxed_in": "r²SCAN", "starting_structure": "a calculated one from the Materials Project"}, "ground_state": {"method": "r²SCAN", "program": "dft", "energy_above_hull_meV_per_atom": 0, "magnetic_order": "none"}, "notes_on_the_results": {"notes": ["Every transition is moved up by 0.96 eV, which makes the least direct gap 4.21 eV, as in HSE06. The band gap in HSE06 is 4.12 eV, and without phonons nothing is absorbed between the two.", "The transition across r²SCAN's least direct gap, at Γ, is weak: its Kane energy 2|p|²/m is 0.14 eV, as a mean over polarisations. That is summed over the 2 transitions within about 0.03 eV of the lowest. The first transition at that point whose mean Kane energy is 1 eV or more lies 0.70 eV higher.", "Some polarisation reaches 1 per μm at 4.45 eV, and at 4.63 eV all of them do, a spread of 0.18 eV. The first polarisation lies along b and the last at 20° from c, 90° apart.", "Up to 11 eV, the mean ε₂, smoothed by 0.1 eV, has peaks of 1.7 at 8.2 eV and 1.8 at 9.1 eV.", "The onsets share the error of HSE06's gap. In our tests on crystals other than halides to which it gave 4 to 6 eV, HSE06 missed 14 measured band gaps by 0.4 eV on average, nearly always too narrow, and 28 edges of absorption by as much, either way."]}, "run_times": {"this_property": ["HSE06 single point with band energies (38 atoms, 20 k-points, bands at 4 k-points): 36 s on 32 vCPUs (AMD EPYC).", "r²SCAN single point with independent-particle optics (38 atoms, 60 k-points, 242 bands, k·p interpolation between the k-points): 67 s on 16 vCPUs (AMD EPYC).", "r²SCAN single point with independent-particle optics (38 atoms, 60 k-points, 1 k-point for the optics, 59 empty bands): 28 s on 16 vCPUs (AMD EPYC).", "Together these used 45 vCPU-minutes."]}}